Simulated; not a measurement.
{"formula": "Li2ZnSnSe4", "space_group": "Pc", "property": "point defect", "of": {"defect": "interstitial H"}, "method": {"name": "HSE06 supercell at one k-point, with the atoms held where r²SCAN left them after a search in PBEsol, and corrected for its size", "program": "VASP 6.6.1, with our DFT code for the band gap and the permittivities, and pydefect 0.10.1 for the correction"}, "notes": ["Charges from +1 to −1 were calculated, in a supercell of 48 atoms whose images lie 9.8 Å apart. There, at one mean-value k-point, away from Γ, VASP relaxed eleven defect structures with PBEsol, and then, with r²SCAN, the best at each charge that the defect held. A relaxation stops, often at its first step in the second functional, once it is predicted to gain under 4 meV more in the first or 8 meV in the second, and that gain is counted. One that runs out of steps may have up to 50 meV left. The size correction (after Kumagai and Oba) uses a static permittivity of 7.5 to 8.3 by axis.", "Only its likeliest places were calculated, so a lower one may have been missed. Only the nearest neighbours are listed, so longer bonds may be left out.", "The remaining notes are on the crystal's structure and ground state.", "The gap in r²SCAN is typically 20 to 30% too narrow, by our tests."], "caution": "Some of these results are doubtful; see the notes after them.", "values": {"host_band_gap_eV": 2.57, "stable_charges": [1, -1], "transition_levels": [{"charges": "+1/-1", "above_valence_band_eV": 1.77, "below_conduction_band_eV": 0.8}]}, "structure": {"cell": {"a": 6.732, "b": 7.068, "c": 10.738, "beta": 128.78}, "sites": [["Li", "2a", 0, 0.1598, 0], ["Li", "2a", 0.2534, 0.335, 0.755], ["Zn", "2a", 0.7475, 0.3249, 0.2509], ["Sn", "2a", 0.4995, 0.1729, 0.5028], ["Se", "2a", 0.1166, 0.1822, 0.4982], ["Se", "2a", 0.382, 0.3277, 0.2515], ["Se", "2a", 0.6275, 0.1673, 0.0086], ["Se", "2a", 0.8689, 0.3455, 0.7507]], "relaxed_in": "r²SCAN", "starting_structure": "a measured one from the Crystallography Open Database"}, "ground_state": {"method": "r²SCAN", "program": "our DFT code", "energy_above_hull_meV_per_atom": 0, "magnetic_order": "none"}, "notes_on_the_results": {"notes": ["VASP then ran HSE06 on four of the defect's structures and on the perfect cell, with the atoms held. Those are the states that were stable in r²SCAN or might become so, and the hybrid hasn't tested any other charge. The valence-band top is the perfect cell's highest level, moved by r²SCAN's step from its k-point to the true top, and the gap of 2.6 eV is HSE06's by our DFT code. These values leave out spin–orbit coupling, which narrows the ground state's gap by 0.10 eV.", "As the Fermi level rises through the gap, the defect's charge goes from +1 to −1. (+1/−1) lies 1.77 eV above the valence-band top and 0.80 eV below the conduction-band bottom. It takes more than one electron at once (negative U), and there the charge 0 lies 0.25 eV higher.", "Counting from the valence-band top, the study from r²SCAN's energies, in the same gap, has (+1/−1) at 1.67 eV.", "At a charge of +1, it has 1 Se at 1.51 Å. At a charge of −1, it has 1 Se at 1.51 Å, and one Se atom has moved 0.9 Å towards it.", "HSE06 often makes so wide a gap too narrow, by a few tenths of an eV or, in the widest, by over 2 eV, so levels may lie further from one edge or both than is given, and one just inside the true gap may be missed."], "on_the_method": {"known_error": "This sort of defect wasn't checked systematically, but donors' levels deeper than 0.1 eV were 0.3 eV from measured ones on average, and anion vacancies' 0.5 eV."}}, "run_times": {"this_property": ["Our DFT code, r²SCAN single point (16 atoms, 36 k-points): 26 s on 4 vCPUs (Intel Xeon).", "Our DFT code, HSE06 single point with band energies (16 atoms, 36 k-points, bands at 3 k-points): 4.6 min on 16 vCPUs (Intel Xeon).", "Our DFT code, r²SCAN single point with band energies (16 atoms, 54 k-points, bands at 4 k-points): 28 s on 4 vCPUs (Intel Xeon).", "Our DFT code, r²SCAN DFPT Γ-point phonons, permittivity and Born charges with their ground state (16 atoms, 36 k-points, further k-points of its own for the field's response): 2.0 min on 16 vCPUs (AMD EPYC).", "pydefect, finite-size charge corrections, 17 runs: 1 to 3 s each on 4 vCPUs, summing to 34 s.", "Its runs, timed or not, include those on the perfect crystal, and the semilocal search for the defect's structures."]}}